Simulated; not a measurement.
{"formula": "C13H16ClN3O2S", "space_group": "P-1", "property": "Bader charges", "method": {"name": "r²SCAN+rVV10, with Bader's analysis of the density", "program": "our DFT code", "known_error": "In our tests on over 100 crystals, our DFT code's and VASP's mean charges of an element differed by 0.01 e in the median, and by about 0.3 e at most, in perchlorates, where our DFT code's match a calculation with all the electrons."}, "notes": ["Sites are numbered by element in the order of the structure's list, and are given only where an element's atoms differ by 0.05 e or more.", "A Bader charge is not an oxidation state: in a salt it's usually smaller, and in an alloy it also counts how the atoms share the space.", "Our own script averages the atoms' charges, and gives any maximum of the density on a bond between two like atoms of a non-metal or metalloid to those atoms.", "The remaining notes are on the crystal's structure and ground state.", "In a crystal of molecules, the gap in r²SCAN+rVV10 was typically 35 to 45% narrower than by G₀W₀ in our tests."], "values": {"mean_charges_e": {"C": 0.27, "H": 0.21, "O": -1.24, "N": -1.32, "S": -0.14, "Cl": -0.27}, "charges_of_unlike_sites_e": {"C1": 0.03, "C2": -0.04, "C3": 0.01, "C4": -0.01, "C5": 0.01, "C6": 0.38, "C7": 0.34, "C8": -0.04, "C9": 0.87, "C10": -0.03, "C11": 0.0, "C12": 1.52, "C13": 0.41, "H1": 0.08, "H2": 0.48, "H3": 0.51, "H4": 0.05, "H5": 0.05, "H6": 0.59, "H7": 0.04, "H8": 0.06, "H9": 0.08, "H10": 0.07, "H11": 0.59, "H12": 0.03, "H13": 0.08, "H14": 0.06, "H15": 0.51, "H16": 0.07, "O1": -1.2, "O2": -1.27}, "mean_basin_volumes_Å3": {"C": 9.3, "H": 5.4, "O": 17.7, "N": 13.4, "S": 31.0, "Cl": 30.2}}, "structure": {"cell": {"a": 4.781, "b": 9.366, "c": 15.768, "alpha": 79.22, "beta": 85.88, "gamma": 84.5}, "sites": [["C", "2i", 0.0628, 0.0245, 0.1717], ["C", "2i", 0.0728, 0.8733, 0.7015], ["C", "2i", 0.1042, 0.0308, 0.2571], ["C", "2i", 0.1256, 0.3058, 0.7198], ["C", "2i", 0.1537, 0.8907, 0.8726], ["C", "2i", 0.2257, 0.4545, 0.6965], ["C", "2i", 0.3243, 0.3367, 0.9774], ["C", "2i", 0.2877, 0.785, 0.7452], ["C", "2i", 0.304, 0.6354, 0.5684], ["C", "2i", 0.3284, 0.7964, 0.8304], ["C", "2i", 0.3802, 0.5205, 0.7435], ["C", "2i", 0.4673, 0.4602, 0.8321], ["C", "2i", 0.4734, 0.6702, 0.7059], ["H", "2i", 0.042, 0.8702, 0.6344], ["H", "2i", 0.0437, 0.4726, 0.5791], ["H", "2i", 0.0678, 0.411, 0.8705], ["H", "2i", 0.1042, 0.6878, 0.2729], ["H", "2i", 0.19, 0.3939, 0.0215], ["H", "2i", 0.0771, 0.1301, 0.5202], ["H", "2i", 0.1908, 0.2457, 0.6676], ["H", "2i", 0.2095, 0.246, 0.7796], ["H", "2i", 0.1861, 0.9001, 0.9385], ["H", "2i", 0.2717, 0.9621, 0.291], ["H", "2i", 0.3931, 0.0942, 0.5378], ["H", "2i", 0.2854, 0.2211, 0.9921], ["H", "2i", 0.3103, 0.3265, 0.2764], ["H", "2i", 0.5432, 0.348, 0.9876], ["H", "2i", 0.4131, 0.223, 0.4226], ["H", "2i", 0.501, 0.7309, 0.8634], ["O", "2i", 0.2507, 0.0799, 0.5001], ["O", "2i", 0.2918, 0.5257, 0.1474], ["N", "2i", 0.1597, 0.5255, 0.6136], ["N", "2i", 0.2707, 0.3982, 0.8883], ["N", "2i", 0.4742, 0.6953, 0.612], ["S", "2i", 0.2708, 0.6888, 0.4602], ["Cl", "2i", 0.2818, 0.9064, 0.1184]], "relaxed_in": "r²SCAN+rVV10", "starting_structure": "a measured one from the Crystallography Open Database"}, "ground_state": {"method": "r²SCAN+rVV10", "program": "our DFT code", "energy_above_hull_meV_per_atom": 197, "magnetic_order": "none"}, "notes_on_the_results": {"notes": ["The remaining notes are on the crystal's structure and ground state.", "Its volume ends 7% smaller than in the measured structure from which it began. The calculation leaves out thermal and zero-point expansion."]}, "run_times": {"this_property": ["Our DFT code, r²SCAN+rVV10 single point with Bader charges (72 atoms, 64 k-points): 59 s on 16 vCPUs (Intel Xeon)."]}}